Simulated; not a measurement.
{"formula": "BaSrZrSnO6", "space_group": "F-43m", "property": "orbital make-up of the electronic states", "method": {"name": "r²SCAN, with Löwdin's projections of the states", "program": "our DFT code", "known_error": "In our tests on 61 crystals, our DFT code and VASP agreed within 0.05 eV on a centre and 1 point on a share nine times in ten, but another choice of orbitals often changes a share by 10 to 60% of itself, and typically moves a centre by 0.1 eV, or by 0.3 for an early metal's d and 0.7 for a metal's p."}, "notes": ["Our DFT code projects the states on free atoms' orbitals, made orthogonal by Löwdin's method, and our own script averages over energy, so counts and shares are approximate.", "A shell's centre is the mean energy of the middle 80% of its filled states, over all its element's atoms, and its marks are the means around their 10% and 90% points. Its count includes its share of the bonds, so a formally empty shell has one too.", "What a shell has below the lowest energy that is counted, as in the 2s bands of N, O and F, is left out, so its count can be short.", "Energies are from the valence-band top, and states are counted down to −12 eV, or −17 for Ba 5p and Sn 5s. A shell may have gaps between its marks, so its centre is a mean and needn't be a level. Weight in a distant band can pull a mark far out, and the centre too.", "The shares of the highest filled and the lowest empty state are means over any states that are degenerate with them. Those within 0.3 eV can differ, since a flatter band nearby can outweigh that state.", "The rest of the states lies in shells that aren't named, such as most elements' outer s, or in no orbital, as between the atoms. Most metals' empty p shells aren't projected on, so their neighbours' counts and shares take in part of that weight.", "The empty d shells of Ba and Sr are projected on for the shares, and not for the counts.", "The d shells of Ba and Sr are wide enough to take in part of the neighbours' states, so their weight in the filled states can be too high.", "These states are calculated without spin–orbit coupling, which would split Ba 5p and Sn 5p.", "The remaining notes are on the crystal's structure and ground state.", "The gap in r²SCAN is typically 20 to 30% too narrow, by our tests."], "structure": {"cell": {"a": 8.27}, "sites": [["Ba", "4a", 0, 0, 0], ["Sr", "4b", 0.5, 0.5, 0.5], ["Zr", "4c", 0.25, 0.25, 0.25], ["Sn", "4d", 0.75, 0.75, 0.75], ["O", "24g", 0.5016, 0.25, 0.25]], "relaxed_in": "r²SCAN", "starting_structure": "a calculated one from the Materials Project"}, "values": {"filled_shells": {"Ba 5p": {"electrons_per_atom": 5.9, "centre_eV": -10.37, "lower_mark_eV": -10.5, "upper_mark_eV": -9.3}, "Zr 4d": {"electrons_per_atom": 1.9, "centre_eV": -2.85, "lower_mark_eV": -4.8, "upper_mark_eV": -1.7}, "Sn 5s": {"electrons_per_atom": 0.6, "centre_eV": -6.19, "lower_mark_eV": -6.5, "upper_mark_eV": -5.6}, "Sn 5p": {"electrons_per_atom": 0.9, "centre_eV": -3.7, "lower_mark_eV": -4.3, "upper_mark_eV": -2.2}, "O 2p": {"electrons_per_atom": 5.1, "centre_eV": -1.76, "lower_mark_eV": -4.1, "upper_mark_eV": -0.5}}, "shares_within_0.3_eV_of_the_valence_band_top_percent": {"O 2p": 97, "Sr 4d": 1, "Ba 5d": 1, "the rest": 1}, "shares_within_0.3_eV_of_the_conduction_band_bottom_percent": {"Zr 4d": 51, "O 2p": 13, "Sn 5s": 11, "Ba 5d": 7, "Sr 4d": 6, "Sn 5p": 1, "the rest": 12}, "shares_of_the_highest_filled_state_percent": {"O 2p": 99, "the rest": 1}, "shares_of_the_lowest_empty_state_percent": {"Sn 5s": 39, "Zr 4d": 28, "O 2p": 11, "the rest": 21}}, "ground_state": {"method": "r²SCAN", "program": "our DFT code", "energy_above_hull_meV_per_atom": 20, "magnetic_order": "none"}, "notes_on_the_results": {"notes": ["The highest energy at which Ba 5p holds most of the states is −10.10 eV, and the next band begins 3.45 eV above that."]}, "run_times": {"this_property": ["Our DFT code, r²SCAN single point with density of states, 2 runs (10 atoms, 6×6×6 k-mesh, 12×12×12 k-mesh for the density of states): 9 to 11 s each on 16 vCPUs (AMD EPYC).", "Of these, the runs added for the analysis of the shells (methods run: r²SCAN) used 2.4 vCPU-minutes.", "Of these, the runs added for the analysis of the band edges (methods run: r²SCAN) used 2.9 vCPU-minutes.", "A calculation may also rest on runs that weren't added for it."]}}